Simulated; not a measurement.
{"formula": "Ca3LaZn8", "space_group": "P3m1", "property": "Bader charges", "method": {"name": "r²SCAN, with Bader's analysis of the density", "program": "our DFT code", "known_error": "In our tests on over 100 crystals, our DFT code's and VASP's mean charges of an element differed by 0.01 e in the median, and by about 0.3 e at most, in perchlorates, where our DFT code's match a calculation with all the electrons."}, "notes": ["Sites are numbered by element in the order of the structure's list, and are given only where an element's atoms differ by 0.05 e or more.", "A Bader charge is not an oxidation state: in a salt it's usually smaller, and in an alloy it also counts how the atoms share the space.", "Our own script averages the atoms' charges, and gives any maximum of the density on a bond between two like atoms of a non-metal or metalloid to those atoms.", "Electrons between the atoms, as in an electride, count as an atom's unless the density has a maximum there."], "values": {"mean_charges_e": {"Ca": 1.29, "La": 1.15, "Zn": -0.63}, "charges_of_unlike_sites_e": {"Zn1": -0.66, "Zn2": -0.67, "Zn3": -0.62, "Zn4": -0.61}, "mean_basin_volumes_Å3": {"Ca": 14.6, "La": 24.1, "Zn": 21.4}}, "structure": {"cell": {"a": 5.604, "c": 8.773}, "sites": [["Ca", "1a", 0, 0, 0], ["Ca", "1a", 0, 0, 0.384], ["Ca", "1b", "1/3", "2/3", 0.4952], ["La", "1b", "1/3", "2/3", 0.8864], ["Zn", "1c", "2/3", "1/3", 0.4424], ["Zn", "1c", "2/3", "1/3", 0.9391], ["Zn", "3d", 0.505, 0.495, 0.1939], ["Zn", "3d", 0.8309, 0.1691, 0.6892]], "relaxed_in": "r²SCAN", "starting_structure": "a calculated one from the Alexandria database"}, "ground_state": {"method": "r²SCAN", "program": "our DFT code", "energy_above_hull_meV_per_atom": 37, "magnetic_order": "none"}, "run_times": {"this_property": ["Our DFT code, r²SCAN single point with Bader charges (12 atoms, 450 k-points): 51 s on 4 vCPUs (AMD EPYC)."]}}